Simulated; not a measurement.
{"material": "HfO2 with Al on 12.5% of the cation sites, Ge on 6.25% of the cation sites and compensating vacancies on 3.12% of the O sites, stress-free", "wanted": "its permittivity, stiffness and piezoelectric constants", "series": ["Fluorite oxides with 4 Al on cation sites, 2 Ge on cation sites and 2 anion vacancies, in a cell of 32 formula units, stress-free: the host changes", "HfO2 with 4 Al on cation sites, 2 X on cation sites and 2 anion vacancies, in a cell of 32 formula units, stress-free: the element X changes", "HfO2 with 2n Al on cation sites, n Ge on cation sites and n anion vacancies, in a cell of 32 formula units, stress-free: the number n changes", "HfO2 with 4 X on cation sites, 2 Ge on cation sites and 2 anion vacancies, in a cell of 32 formula units, stress-free: the element X changes"], "method": "Plane-wave PAW DFT in our DFT code, at 0 K, in a neutral periodic cell of 32 formula units, Hf26Al4Ge2O62, with a smooth cutoff centred at 570 eV (510 in HSE06). Structures were searched with the learned potential PET-MAD, and relaxed on the forces of r²SCAN+rVV10. The cations are in one fixed quasi-random arrangement. Vacancies and guest anions are on the lowest sites that a search of each stress-free phase found. The search for the tetragonal phase leans against forms in which Hf and Zr lose their eighth bond, so such a form can lie lower. The cell's edges are relaxed and its angles held, but for the monoclinic one. Values in r²SCAN, PBEsol, LDA and HSE06 are each relaxed again in that functional, on its own lattice. Gaps are between the last filled and the first empty level on four k-points that include Γ, after a search for lower electronic states. Optical permittivities and Born charges are by perturbation theory, on k-points that our DFT code refines. The ions' harmonic response, the stiffness and the Berry phases are by finite differences on the k-point (¼, ¼, ¼), and in HSE06 on those four points.", "definitions": "Permittivities are relative and at fixed strain, stiffnesses are at fixed field, and piezoelectric constants are the proper ones. All are those of one domain, with no part from moving walls, hopping defects or a change of phase. Axes 1, 2 and 3 are x, y and z, which lie along or near each cell's a, b and c. In the polar phase a is the long axis, and c points along the polarisation as counted from the fluorite structure. The tetragonal phase has a cell like the fluorite's, and its fourfold axis is that of its largest shift, which is usually a. d33f is along c, with the plane across it clamped. A mean is a third of the trace. The effective polar frequency is that at which one vibration with all the Born charges' strength would give the ions' part of the permittivity. The shifts are means along axis 3, for a field or a strain along it, and linearity is tested only there. Coordinations are Hoppe's effective ones.", "known_errors": ["Mean errors of r²SCAN+rVV10 against measurements at room temperature, with marks that were set beforehand: monoclinic and polar fluorites' static permittivity, 17% on 4 values (mark 25%); bulk yttria-stabilised zirconia's static permittivity, 21% on 4 values (mark 20%) and 44% on 1 change with doping, which misses; doped tetragonal and cubic films' static permittivity, 41% on 6 values (mark 25%), which misses; yttria-stabilised zirconia's optical permittivity, 9% on 1 value (mark 10%).", "For HfO2 and its alloys alone, the sizes were off by these amounts: static permittivity −31 to +145% (8 values).", "For ZrO2 and its alloys alone, the sizes were off by these amounts: static permittivity −11 to +27% (6 values); optical permittivity +9% (1 value).", "Laboratories differ by up to about half on these permittivities. Stiffnesses, piezoelectric constants, strained films and uncompensated vacancies weren't checked against measurements.", "Against denser k-meshes, in one or two doped cells, the semilocal permittivities, stiffnesses and e33 moved by 0.2% at most, and the shears' e by under 2%, but the one k-point splits tetragonal HfO2's two equal principal values by up to 6%.", "In 16 polar cells VASP, along our DFT code's patterns of shifts, differed on average by 2.9% in the ions' part of ε33, 3.7% in e33 and 0.6% in C33.", "In 3 doped hafnias, the standard deviation between two or three quasi-random arrangements was 0 to 2% in the monoclinic phase's mean static permittivity, 1 to 5% in the polar one's, 18 to 39% in the tetragonal one's and 7 to 43% in e33.", "In 5 doped zirconias, the standard deviation between two or three quasi-random arrangements was 0 to 1% in the monoclinic phase's mean static permittivity, 1 to 10% in the polar one's, 2 to 7% in the tetragonal one's and 3 to 32% in e33."], "doubts": ["Some of these results are doubtful; see the notes after them."], "phases": {"polar orthorhombic (Pca2₁)": {"mean_static_permittivity": {"r²SCAN+rVV10": 23.0, "r²SCAN": 23.3, "PBEsol": 28.3, "LDA": 23.9, "HSE06": 23.1}, "static_permittivity_11_22_33": {"r²SCAN+rVV10": [20.2, 24.7, 24.2], "r²SCAN": [20.1, 25.1, 24.7], "PBEsol": [28.5, 30.6, 26.0], "LDA": [20.5, 26.2, 24.9], "HSE06": [20.0, 24.8, 24.4]}, "mean_optical_permittivity": {"r²SCAN+rVV10": 4.49, "r²SCAN": 4.45, "PBEsol": 4.87, "LDA": 4.9, "HSE06": 4.2}, "e33_C_per_m2": {"r²SCAN+rVV10": -1.12, "r²SCAN": -1.01, "LDA": -0.85, "HSE06": -1.05}, "e31_C_per_m2": {"r²SCAN+rVV10": -1.18, "r²SCAN": -1.44, "LDA": -0.48, "HSE06": -1.55}, "e32_C_per_m2": {"r²SCAN+rVV10": -1.1, "r²SCAN": -1.06, "LDA": -0.91, "HSE06": -1.1}, "e15_C_per_m2": {"r²SCAN+rVV10": -0.52, "r²SCAN": -0.4, "LDA": 0.05, "HSE06": -0.47}, "e24_C_per_m2": {"r²SCAN+rVV10": 0.24, "r²SCAN": 0.27, "LDA": 0.69, "HSE06": 0.18}, "d33_pm_per_V": {"r²SCAN+rVV10": -6.0, "r²SCAN": -1.6, "LDA": -1.3, "HSE06": -1.5}, "d31_pm_per_V": {"r²SCAN+rVV10": -6.8, "r²SCAN": -5.2, "LDA": 0.1, "HSE06": -5.9}, "d32_pm_per_V": {"r²SCAN+rVV10": -1.9, "r²SCAN": -0.9, "LDA": -1.9, "HSE06": -0.7}, "d15_pm_per_V": {"r²SCAN+rVV10": -79.0, "r²SCAN": -14.1, "LDA": 1.4, "HSE06": -16.8}, "d24_pm_per_V": {"r²SCAN+rVV10": -5.0, "r²SCAN": 3.7, "LDA": 12.9, "HSE06": 1.3}, "d33f_pm_per_V": {"r²SCAN+rVV10": -6.42, "r²SCAN": -2.93, "LDA": -2.04, "HSE06": -2.85}, "C11_C22_C33_GPa": {"r²SCAN+rVV10": [278, 377, 373], "r²SCAN": [262, 371, 371], "LDA": [301, 383, 390], "HSE06": [254, 371, 371]}, "C23_C13_C12_GPa": {"r²SCAN+rVV10": [132, 88, 122], "r²SCAN": [131, 82, 115], "LDA": [146, 114, 137], "HSE06": [128, 77, 110]}, "C44_C55_C66_GPa": {"r²SCAN+rVV10": [58, 34, 76], "r²SCAN": [67, 40, 73], "LDA": [68, 48, 77], "HSE06": [69, 39, 68]}, "Hill_bulk_and_shear_moduli_GPa": {"r²SCAN+rVV10": [159, 53], "r²SCAN": [176, 71], "LDA": [204, 76], "HSE06": [173, 71]}, "gap_eV": {"r²SCAN+rVV10": 4.2, "r²SCAN": 4.27, "PBEsol": 3.6, "LDA": 3.56, "HSE06": 5.49}, "lattice_constants_A": {"r²SCAN+rVV10": [5.213, 4.981, 4.991], "r²SCAN": [5.237, 4.991, 5.005], "PBEsol": [5.213, 4.982, 4.991], "LDA": [5.151, 4.943, 4.949], "HSE06": [5.239, 4.993, 5.007]}, "no_value": {"PBEsol": "It's unstable against some strain, so nothing that rests on its stiffness is given."}, "what_explains_them_in_r²SCAN+rVV10": {"volume_per_cation_site_A3": 32.39, "density_g_per_cm3": 9.429, "by_element": {"Al": {"coordination": 5.3, "bond_A": 1.919, "bader_charge_e": 2.6, "mean_born_charge_e": 3.4, "shift_against_O_pm_per_MV_per_cm": 0.62, "shift_against_O_pm_per_percent_of_strain": -0.87}, "Hf": {"coordination": 6.3, "bond_A": 2.111, "bader_charge_e": 2.72, "mean_born_charge_e": 5.09, "shift_against_O_pm_per_MV_per_cm": 0.88, "shift_against_O_pm_per_percent_of_strain": -0.75}, "Ge": {"coordination": 4.4, "bond_A": 1.816, "bader_charge_e": 2.49, "mean_born_charge_e": 3.92, "shift_against_O_pm_per_MV_per_cm": 0.5, "shift_against_O_pm_per_percent_of_strain": -0.84}, "O": {"coordination": 3.0, "bond_A": 2.056, "bader_charge_e": -1.39, "mean_born_charge_e": -2.48}}, "largest_shear_stress_that_the_held_shape_leaves_GPa": 1.7, "anions'_mean_polar_shift_A": 0.147, "vacancies'_and_guest_anions'_sites": [{"what": "anion vacancy", "bonded_sites": ["Al", "Ge", "Hf", "Hf"], "nearest_dopant_A": 2.1, "nearest_vacancy_A": 6.3}, {"what": "anion vacancy", "bonded_sites": ["Hf", "Hf", "Hf"], "nearest_dopant_A": 3.2, "nearest_vacancy_A": 6.3}], "effective_polar_frequency_per_cm": 285, "ions'_part_of_the_permittivity_33": {"linear": 19.7, "between fields of ±1 MV/cm": 19.8}, "with_the_ions_clamped": {"e33_C_per_m2": 0.35, "C33_GPa": 462}, "ions'_part_of_e33_C_per_m2": {"linear": -1.47, "between strains of ±0.5%": -1.46}}}, "tetragonal (P4₂/nmc)": {"mean_static_permittivity": {"r²SCAN+rVV10": 22.4, "r²SCAN": 22.7, "PBEsol": 24.2, "LDA": 23.7, "HSE06": 22.0}, "static_permittivity's_principal_values": {"r²SCAN+rVV10": [18.3, 22.8, 26.1], "r²SCAN": [18.6, 23.0, 26.4], "PBEsol": [20.0, 24.3, 28.4], "LDA": [19.2, 24.3, 27.4], "HSE06": [18.3, 22.1, 25.5]}, "mean_optical_permittivity": {"r²SCAN+rVV10": 4.47, "r²SCAN": 4.44, "PBEsol": 4.84, "LDA": 4.86, "HSE06": 4.18}, "Hill_bulk_and_shear_moduli_GPa": {"r²SCAN+rVV10": [198, 74]}, "gap_eV": {"r²SCAN+rVV10": 4.56, "r²SCAN": 4.62, "PBEsol": 3.95, "LDA": 3.93, "HSE06": 5.82}, "lattice_constants_A": {"r²SCAN+rVV10": [5.144, 4.999, 5.019], "r²SCAN": [5.165, 5.013, 5.03], "PBEsol": [5.141, 5.002, 5.023], "LDA": [5.085, 4.959, 4.981], "HSE06": [5.166, 5.016, 5.03]}, "share_of_Hf_and_Zr_with_eight_bonds_of_those_that_vacancies_allow": {"r²SCAN+rVV10": 0.41, "r²SCAN": 0.36, "PBEsol": 0.36, "LDA": 0.46, "HSE06": 0.36}, "what_explains_them_in_r²SCAN+rVV10": {"volume_per_cation_site_A3": 32.27, "density_g_per_cm3": 9.466, "by_element": {"Al": {"coordination": 4.4, "bond_A": 1.827, "bader_charge_e": 2.59, "mean_born_charge_e": 3.18, "shift_against_O_pm_per_MV_per_cm": 0.36}, "Hf": {"coordination": 6.5, "bond_A": 2.125, "bader_charge_e": 2.73, "mean_born_charge_e": 5.08, "shift_against_O_pm_per_MV_per_cm": 0.91}, "Ge": {"coordination": 4.5, "bond_A": 1.821, "bader_charge_e": 2.53, "mean_born_charge_e": 4.07, "shift_against_O_pm_per_MV_per_cm": 0.99}, "O": {"coordination": 3.0, "bond_A": 2.052, "bader_charge_e": -1.39, "mean_born_charge_e": -2.47}}, "largest_shear_stress_that_the_held_shape_leaves_GPa": 0.6, "anions'_mean_tetragonal_shift_along_a_b_c_A": [0.32, 0.04, 0.04], "vacancies'_and_guest_anions'_sites": [{"what": "anion vacancy", "bonded_sites": ["Al", "Al", "Hf", "Hf"], "nearest_dopant_A": 2.0, "nearest_vacancy_A": 3.2}, {"what": "anion vacancy", "bonded_sites": ["Al", "Hf", "Hf", "Hf"], "nearest_dopant_A": 2.0, "nearest_vacancy_A": 3.2}], "effective_polar_frequency_per_cm": 287, "ions'_part_of_the_permittivity_33": {"linear": 20.5, "between fields of ±1 MV/cm": 20.6}}}, "monoclinic (P2₁/c)": {"mean_static_permittivity": {"r²SCAN+rVV10": 18.0, "r²SCAN": 18.8, "PBEsol": 18.8, "LDA": 17.5, "HSE06": 17.8}, "static_permittivity's_principal_values": {"r²SCAN+rVV10": [15.6, 18.5, 19.7], "r²SCAN": [16.3, 19.3, 20.9], "PBEsol": [16.4, 19.4, 20.5], "LDA": [15.3, 18.4, 19.0], "HSE06": [15.7, 18.1, 19.6]}, "mean_optical_permittivity": {"r²SCAN+rVV10": 4.34, "r²SCAN": 4.32, "PBEsol": 4.7, "LDA": 4.72, "HSE06": 4.06}, "Hill_bulk_and_shear_moduli_GPa": {"r²SCAN+rVV10": [200, 87]}, "gap_eV": {"r²SCAN+rVV10": 3.97, "r²SCAN": 4.04, "PBEsol": 3.3, "LDA": 3.27, "HSE06": 5.24}, "lattice_constants_A": {"r²SCAN+rVV10": [5.259, 5.064, 5.081], "r²SCAN": [5.279, 5.08, 5.091], "PBEsol": [5.255, 5.066, 5.093], "LDA": [5.201, 5.018, 5.056], "HSE06": [5.277, 5.093, 5.095]}, "what_explains_them_in_r²SCAN+rVV10": {"angles_deg": [90.0, 90.0, 98.9], "volume_per_cation_site_A3": 33.42, "density_g_per_cm3": 9.139, "by_element": {"Al": {"coordination": 4.9, "bond_A": 1.883, "bader_charge_e": 2.59, "mean_born_charge_e": 3.28, "shift_against_O_pm_per_MV_per_cm": 0.61}, "Hf": {"coordination": 6.4, "bond_A": 2.109, "bader_charge_e": 2.72, "mean_born_charge_e": 5.04, "shift_against_O_pm_per_MV_per_cm": 0.58}, "Ge": {"coordination": 5.1, "bond_A": 1.871, "bader_charge_e": 2.51, "mean_born_charge_e": 4.09, "shift_against_O_pm_per_MV_per_cm": 0.7}, "O": {"coordination": 3.1, "bond_A": 2.054, "bader_charge_e": -1.39, "mean_born_charge_e": -2.46}}, "largest_shear_stress_that_the_held_shape_leaves_GPa": 1.0, "vacancies'_and_guest_anions'_sites": [{"what": "anion vacancy", "bonded_sites": ["Al", "Ge", "Hf"], "nearest_dopant_A": 2.0, "nearest_vacancy_A": 2.8}, {"what": "anion vacancy", "bonded_sites": ["Al", "Ge", "Hf"], "nearest_dopant_A": 2.0, "nearest_vacancy_A": 2.8}], "effective_polar_frequency_per_cm": 328, "ions'_part_of_the_permittivity_33": {"linear": 14.8, "between fields of ±1 MV/cm": 14.8}}}}, "changes": {"from": "HfO2, stress-free", "the polar phase's mean static permittivity": {"r²SCAN+rVV10": 2.1, "r²SCAN": 1.7, "PBEsol": 6.0, "LDA": 2.8, "HSE06": 2.3, "methods_agree_on_the_sign": "yes"}, "the polar phase's e33, in C/m²": {"r²SCAN+rVV10": 0.28, "r²SCAN": 0.26, "LDA": 0.62, "HSE06": 0.25, "methods_agree_on_the_sign": "yes"}, "the polar phase's d33 with its plane clamped, in pm/V": {"r²SCAN+rVV10": -3.0, "r²SCAN": 0.17, "LDA": 1.6, "HSE06": 0.26, "methods_agree_on_the_sign": "no"}, "the tetragonal phase's mean static permittivity": {"r²SCAN+rVV10": -57.2, "r²SCAN": -99.4, "PBEsol": -61.2, "LDA": -32.5, "HSE06": -59.3, "methods_agree_on_the_sign": "yes"}, "the monoclinic phase's mean static permittivity": {"r²SCAN+rVV10": 0.7, "r²SCAN": 1.2, "PBEsol": 0.6, "LDA": 0.0, "HSE06": 0.8, "methods_agree_on_the_sign": "too close to tell"}}, "r²SCAN+rVV10_structure_of_the_polar_phase": {"cell_A": [[10.425, 0.0, 0.0], [0.0, 9.962, 0.0], [0.0, 0.0, 9.981]], "fractional_positions": {"Al": "0.9787 0.0122 0.0037; 0.4744 0.5082 0.4895; 0.5069 0.2441 0.2358; 0.2840 0.5125 0.7290", "Hf": "0.9880 0.9998 0.5028; 0.0125 0.7663 0.7575; 0.0227 0.7644 0.2483; 0.9726 0.4831 0.0156; 0.9967 0.5010 0.5045; 0.9996 0.2435 0.7440; 0.0247 0.2567 0.2588; 0.7652 0.9900 0.7536; 0.7712 0.9953 0.2377; 0.7282 0.7241 0.9761; 0.7374 0.7641 0.4977; 0.7610 0.4896 0.2714; 0.7168 0.2576 0.0148; 0.7363 0.2576 0.4921; 0.5132 0.9814 0.9858; 0.4958 0.0061 0.5018; 0.5212 0.7622 0.2441; 0.4719 0.4857 0.9981; 0.4780 0.2433 0.7590; 0.2594 0.9884 0.7748; 0.2687 0.9910 0.2674; 0.2272 0.7392 0.9896; 0.2358 0.7598 0.5101; 0.2712 0.4916 0.2608; 0.2201 0.2658 0.9851; 0.2514 0.2732 0.5128", "Ge": "0.8047 0.5080 0.7517; 0.5037 0.7346 0.7274", "O": "0.8487 0.8451 0.8700; 0.8903 0.8680 0.6247; 0.8673 0.8623 0.3730; 0.9246 0.8908 0.1277; 0.9299 0.5960 0.8392; 0.8228 0.6084 0.5956; 0.9310 0.5970 0.3328; 0.8103 0.5885 0.0916; 0.8256 0.3688 0.8773; 0.8806 0.3818 0.6376; 0.8782 0.3593 0.3862; 0.8759 0.3494 0.1371; 0.9237 0.0896 0.8454; 0.8404 0.1209 0.6078; 0.9226 0.1029 0.3378; 0.8277 0.1042 0.0749; 0.5951 0.8408 0.8420; 0.6496 0.9162 0.6027; 0.6154 0.9063 0.3597; 0.6635 0.8792 0.0988; 0.6745 0.5942 0.8247; 0.5671 0.6620 0.5776; 0.6841 0.6680 0.3231; 0.5575 0.6553 0.0688; 0.5759 0.3523 0.8895; 0.6343 0.4269 0.4452; 0.6169 0.3868 0.1558; 0.6426 0.1072 0.8600; 0.5848 0.1760 0.5992; 0.6758 0.1706 0.3286; 0.5682 0.1404 0.1022; 0.3531 0.8730 0.9090; 0.3972 0.8607 0.6513; 0.3672 0.8711 0.3978; 0.4202 0.9166 0.1509; 0.4218 0.6118 0.8222; 0.3266 0.5988 0.5715; 0.4367 0.6032 0.3297; 0.3178 0.5896 0.0849; 0.3267 0.3920 0.8672; 0.4134 0.3847 0.6313; 0.3787 0.3730 0.3851; 0.3771 0.3311 0.1242; 0.3853 0.1239 0.8995; 0.3448 0.1152 0.6210; 0.4288 0.1177 0.3425; 0.0985 0.8961 0.8956; 0.1401 0.9034 0.6365; 0.1180 0.9015 0.3824; 0.1810 0.8589 0.1466; 0.1786 0.6519 0.8090; 0.0647 0.6729 0.5748; 0.1827 0.6557 0.3375; 0.0609 0.6524 0.0743; 0.0716 0.3633 0.8918; 0.1534 0.4073 0.6397; 0.1243 0.3953 0.3846; 0.1298 0.3934 0.1315; 0.1649 0.1556 0.8183; 0.0791 0.1691 0.5691; 0.1880 0.1630 0.3364; 0.0949 0.1287 0.0886"}}, "notes_on_the_results": {"doubts": ["In every method the polar cell lies 33 to 37% of the way from the pure phase to the tetragonal phase, so its piezoelectric constants can be far from an undistorted one's.", "In PBEsol the polar cell would deform if it were wholly free, so its permittivity is only that of a held cell.", "The polar phase's softest strain has a modulus of 7 GPa in r²SCAN+rVV10, 28 GPa in r²SCAN, 37 GPa in LDA and 28 GPa in HSE06, so the constants d that involve it are uncertain.", "In every method the tetragonal cell has distorted with the cell's own period, and only 36 to 46% of the Hf and Zr that could have eight bonds keep them. That can halve its permittivity."]}, "run_times": ["one phase's search with PET-MAD, and its r²SCAN+rVV10 relaxations in our DFT code, 6 runs (94 atoms): 1,095 to 6,137 s each on 8 vCPUs (AMD EPYC).", "r²SCAN+rVV10 relaxations and responses to fields and strains, for 3 phases, in our DFT code (94 atoms): 4,787 s on 16 vCPUs (AMD EPYC).", "the phases relaxed again in r²SCAN, in our DFT code, with steps from PET-MAD (94 atoms): 213 s on 8 vCPUs (AMD EPYC).", "r²SCAN relaxations and responses to fields and strains, for 3 phases, in our DFT code (94 atoms): 2,777 s on 16 vCPUs (AMD EPYC).", "the phases relaxed again in PBEsol, in our DFT code, with steps from PET-MAD (94 atoms): 209 s on 8 vCPUs (AMD EPYC).", "PBEsol relaxations and responses to fields and strains, for 3 phases, in our DFT code (94 atoms): 1,194 s on 16 vCPUs (AMD EPYC).", "the phases relaxed again in LDA, in our DFT code, with steps from PET-MAD (94 atoms): 191 s on 8 vCPUs (AMD EPYC).", "LDA relaxations and responses to fields and strains, for 3 phases, in our DFT code (94 atoms): 1,206 s on 16 vCPUs (AMD EPYC).", "HSE06 relaxations and responses to fields and strains, for 3 phases, in our DFT code (94 atoms): 463 s on one H200."]}